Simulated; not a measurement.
{"material": "monolayer WS₂ on Cr(100)", "family": "contacts to monolayer semiconductors", "design": {"channel": "WS2", "contact": "Cr", "face": "(100)"}, "system": "monolayer WS₂ on Cr(100)", "channel": "WS₂", "contact": "Cr", "contact_structure": "bcc", "contact_face": "(100)", "method": "One unstrained sheet on a slab of the contact, relaxed in r²SCAN+rVV10 by our DFT code, with 0.1 eV of Gaussian smearing, from a structure that the learned potential PET-MAD had chosen and relaxed. The free sheet's HSE06 band edges, with spin–orbit shifts from r²SCAN in VASP, are placed by the electrostatic potential at the sheet's innermost atoms. The values are the cells' weighted mean.", "check_against_measurements": {"summary": "Against published spectra of 18 monolayers on clean conductors (such as those of Bruix et al.), hole barriers were 0.20 eV off (root mean square, and 0.64 at worst), and the change from one channel to another 0.13 eV off, while three monolayer transistors' electron barriers (Xing et al. and Liu et al.) were 0.16 to 0.63 eV under the calculated ones. The change from one contact to another is much less sure: in those spectra it was 0.23 eV off, no better than predicting no change (0.20), and in devices, mostly of thicker flakes that were calculated as one sheet, it was 0.34 eV off against 0.42, a gain that rests on one laboratory's series, with only 5 of 14 large calculated changes measured at half their size or more. One more measured contact gave no result, as its relaxation didn't settle. A later comparison, with one spectrum each of MoSSe, WSSe, PtTe₂, phosphorene, arsenene and PbI₂ (such as that of Sakano et al.), was worse: their hole barriers were 0.38 eV off (0.73 for phosphorene), and a change of channel 0.41 eV, against 0.73 for predicting none. Beyond those, only the dichalcogenides of Mo and W, PtSe₂, InSe and GaSe were compared. The other properties, the metallic compounds and most of the other contacts weren't.", "properties": {"electron barrier": {"bar": "missed, with an error of 0.23 eV in a change of contact in spectra, against 0.20 for predicting no change, though it met the bar in devices and, over all the spectra, for a change of channel", "least_change_taken_as_resolved": "0.45 eV"}, "hole barrier": {"bar": "missed, with an error of 0.23 eV in a change of contact in spectra, against 0.20 for predicting no change, though it met the bar in devices and, over all the spectra, for a change of channel", "least_change_taken_as_resolved": "0.45 eV"}}, "failed": {"a barrier's change between two contacts, against spectra": "an error in a change of 0.23 eV, against a bar of 0.40 and 0.20 for predicting no change, though it beat that against devices"}}, "limits": "This is an ideal, clean and static contact to an undoped sheet, unlike a metal that is evaporated straight onto one. The free sheet's edges are moved rigidly, which leaves out the contact's screening of the gap and the mixing of their states. Barriers read from transistors can be far lower. Only pure Fe, Co and Ni have spin, and no charge density wave is looked for, though a contact's free top layer can relax into one. The sheet can shift one thin slab's work function by up to about 0.3 eV.", "caution": "Some of these results are doubtful; see the notes after them.", "definitions": "The electron barrier is the sheet's conduction edge less the Fermi level, and the hole barrier the Fermi level less its valence edge. The spacing is between the two facing planes of atoms. The work of separation parts the two without letting either relax.", "free_sheet": {"structure": "2H", "lattice_A": [3.17, 3.17], "ionisation_energy_eV": 5.89, "electron_affinity_eV": 3.823}, "values": {"electron_barrier_eV": 0.922, "hole_barrier_eV": 1.144, "work_function_of_slab_underside_eV": 4.148, "vacuum_level_change_on_adding_sheet_eV": 0.533, "rigid_work_of_separation_J_per_m2": 2.758, "spacing_between_outer_planes_A": 2.016}, "cells": [{"contact_thickness": "6 planes", "contact_strains": [0.0292, -0.0276], "area_A2": 95.7, "weight": 0.5, "values": {"electron_barrier_eV": 0.922, "hole_barrier_eV": 1.145, "work_function_of_slab_underside_eV": 4.13, "vacuum_level_change_on_adding_sheet_eV": 0.548, "rigid_work_of_separation_J_per_m2": 2.649, "spacing_between_outer_planes_A": 2.002}, "largest_force_eV_per_A": 0.039, "structure_from_learned_potential": {"cell_A": [[-1.585, 8.235, 0.0], [-11.093, -2.745, 0.0], [0.0, 0.0, 26.193]], "symbols": ["W", "S", "S", "W", "S", "S", "W", "S", "S", "W", "S", "S", "W", "S", "S", "W", "S", "S", "W", "S", "S", "W", "S", "S", "W", "S", "S", "W", "S", "S", "W", "S", "S", "Cr", "Cr", "Cr", "Cr", "Cr", "Cr", "Cr", "Cr", "Cr", "Cr", "Cr", "Cr", "Cr", "Cr", "Cr", "Cr", "Cr", "Cr", "Cr", "Cr", "Cr", "Cr", "Cr", "Cr", "Cr", "Cr", "Cr", "Cr", "Cr", "Cr", "Cr", "Cr", "Cr", "Cr", "Cr", "Cr", "Cr", "Cr", "Cr", "Cr", "Cr", "Cr", "Cr", "Cr", "Cr", "Cr", "Cr", "Cr", "Cr", "Cr", "Cr", "Cr", "Cr", "Cr", "Cr", "Cr", "Cr", "Cr", "Cr", "Cr", "Cr", "Cr", "Cr", "Cr", "Cr", "Cr", "Cr", "Cr", "Cr", "Cr", "Cr", "Cr"], "positions_A": [[-17.615, 3.548, 17.479], [-17.642, 5.346, 19.061], [-17.604, 5.411, 15.87], [-19.198, 6.292, 17.504], [-19.209, 8.103, 19.09], [-19.115, 8.181, 15.926], [-14.387, 3.541, 17.624], [-14.43, 5.383, 19.152], [-14.446, 5.316, 15.996], [-16.021, 6.27, 17.579], [-16.027, 8.08, 19.176], [-15.988, 8.109, 16.039], [-17.579, 9.003, 17.6], [-17.641, 10.878, 19.112], [-17.507, 10.825, 16.023], [-11.242, 3.558, 17.598], [-11.223, 5.42, 19.09], [-11.318, 5.332, 15.928], [-12.863, 6.301, 17.574], [-12.817, 8.117, 19.152], [-12.892, 8.137, 16.025], [-14.432, 9.031, 17.637], [-14.398, 10.877, 19.193], [-14.407, 10.841, 16.051], [-8.075, 3.567, 17.516], [-8.093, 5.401, 19.019], [-8.034, 5.349, 15.678], [-9.676, 6.291, 17.467], [-9.666, 8.101, 19.048], [-9.715, 8.159, 15.915], [-11.277, 9.053, 17.553], [-11.207, 10.888, 19.113], [-11.267, 10.905, 15.989], [-9.434, 3.339, 13.797], [-6.726, 4.043, 13.867], [-3.999, 4.9, 13.847], [-1.183, 5.467, 13.804], [-8.793, 0.576, 13.807], [-5.991, 1.316, 13.918], [-3.285, 2.179, 13.783], [-0.474, 2.733, 13.755], [-8.174, -2.136, 14.196], [-5.504, -1.403, 13.916], [-2.658, -0.575, 13.831], [0.146, 0.014, 13.905], [-8.293, 5.123, 12.583], [-5.509, 5.846, 12.57], [-2.733, 6.529, 12.584], [-11.044, 4.453, 12.601], [-7.731, 2.376, 12.59], [-4.962, 3.106, 12.597], [-2.189, 3.794, 12.579], [-10.508, 1.71, 12.569], [-7.15, -0.366, 12.614], [-4.387, 0.374, 12.569], [-1.634, 1.047, 12.574], [-9.945, -1.041, 12.603], [-5.547, -1.372, 11.058], [-2.773, -0.686, 11.058], [0.0, 0.0, 11.058], [-8.32, -2.059, 11.058], [-6.603, 4.117, 11.058], [-3.83, 4.804, 11.058], [-1.056, 5.49, 11.058], [-9.377, 3.431, 11.058], [-6.075, 1.372, 11.058], [-3.302, 2.059, 11.058], [-0.528, 2.745, 11.058], [-8.848, 0.686, 11.058], [-4.424, 0.343, 9.73], [-1.651, 1.029, 9.73], [-9.971, -1.029, 9.73], [-7.198, -0.343, 9.73], [-5.481, 5.833, 9.73], [-2.707, 6.519, 9.73], [-11.027, 4.46, 9.73], [-8.254, 5.147, 9.73], [-4.952, 3.088, 9.73], [-2.179, 3.774, 9.73], [-10.499, 1.716, 9.73], [-7.726, 2.402, 9.73], [-3.302, 2.059, 8.168], [-0.528, 2.745, 8.168], [-8.848, 0.686, 8.168], [-6.075, 1.372, 8.168], [-2.773, -0.686, 8.168], [0.0, 0.0, 8.168], [-8.32, -2.059, 8.168], [-5.547, -1.372, 8.168], [-3.83, 4.804, 8.168], [-1.056, 5.49, 8.168], [-9.377, 3.431, 8.168], [-6.603, 4.117, 8.168], [-2.179, 3.774, 7.0], [-10.499, 1.716, 7.0], [-7.726, 2.402, 7.0], [-4.952, 3.088, 7.0], [-1.651, 1.029, 7.0], [-9.971, -1.029, 7.0], [-7.198, -0.343, 7.0], [-4.424, 0.343, 7.0], [-2.707, 6.519, 7.0], [-11.027, 4.46, 7.0], [-8.254, 5.147, 7.0], [-5.481, 5.833, 7.0]]}, "structure_after_dft": {"cell_A": [[-1.585, 8.235, 0.0], [-11.093, -2.745, 0.0], [0.0, 0.0, 26.193]], "symbols": ["W", "S", "S", "W", "S", "S", "W", "S", "S", "W", "S", "S", "W", "S", "S", "W", "S", "S", "W", "S", "S", "W", "S", "S", "W", "S", "S", "W", "S", "S", "W", "S", "S", "Cr", "Cr", "Cr", "Cr", "Cr", "Cr", "Cr", "Cr", "Cr", "Cr", "Cr", "Cr", "Cr", "Cr", "Cr", "Cr", "Cr", "Cr", "Cr", "Cr", "Cr", "Cr", "Cr", "Cr", "Cr", "Cr", "Cr", "Cr", "Cr", "Cr", "Cr", "Cr", "Cr", "Cr", "Cr", "Cr", "Cr", "Cr", "Cr", "Cr", "Cr", "Cr", "Cr", "Cr", "Cr", "Cr", "Cr", "Cr", "Cr", "Cr", "Cr", "Cr", "Cr", "Cr", "Cr", "Cr", "Cr", "Cr", "Cr", "Cr", "Cr", "Cr", "Cr", "Cr", "Cr", "Cr", "Cr", "Cr", "Cr", "Cr", "Cr", "Cr"], "positions_A": [[-17.778, 3.562, 17.517], [-17.731, 5.352, 19.083], [-17.71, 5.367, 15.846], [-19.274, 6.254, 17.491], [-19.323, 8.116, 19.057], [-19.191, 8.201, 15.934], [-14.481, 3.556, 17.637], [-14.519, 5.396, 19.16], [-14.554, 5.331, 16.017], [-16.119, 6.275, 17.59], [-16.113, 8.094, 19.184], [-16.085, 8.122, 16.048], [-17.667, 9.023, 17.614], [-17.753, 10.904, 19.116], [-17.633, 10.853, 16.026], [-11.318, 3.565, 17.607], [-11.311, 5.423, 19.105], [-11.383, 5.354, 15.957], [-12.954, 6.318, 17.576], [-12.882, 8.132, 19.142], [-12.999, 8.151, 16.01], [-14.514, 9.04, 17.644], [-14.48, 10.882, 19.199], [-14.498, 10.851, 16.058], [-8.157, 3.677, 17.493], [-8.197, 5.419, 19.108], [-8.206, 5.014, 15.093], [-9.725, 6.295, 17.525], [-9.749, 8.113, 19.054], [-9.767, 8.092, 15.873], [-11.344, 9.033, 17.52], [-11.262, 10.894, 19.073], [-11.339, 10.92, 15.982], [-9.415, 3.41, 13.815], [-6.646, 3.913, 13.845], [-4.124, 4.944, 13.885], [-1.231, 5.428, 13.821], [-8.814, 0.609, 13.809], [-5.922, 1.264, 13.973], [-3.29, 2.226, 13.805], [-0.499, 2.716, 13.756], [-8.346, -2.009, 14.344], [-5.589, -1.449, 13.925], [-2.588, -0.555, 13.847], [0.275, -0.011, 13.894], [-8.288, 5.148, 12.562], [-5.504, 5.848, 12.537], [-2.721, 6.528, 12.56], [-11.041, 4.456, 12.557], [-7.734, 2.381, 12.559], [-4.929, 3.078, 12.543], [-2.184, 3.796, 12.563], [-10.527, 1.699, 12.553], [-7.162, -0.345, 12.601], [-4.387, 0.362, 12.576], [-1.637, 1.045, 12.566], [-9.945, -1.027, 12.561], [-5.547, -1.372, 11.069], [-2.773, -0.686, 11.069], [0.0, 0.0, 11.069], [-8.32, -2.059, 11.069], [-6.603, 4.117, 11.069], [-3.83, 4.804, 11.069], [-1.056, 5.49, 11.069], [-9.377, 3.431, 11.069], [-6.075, 1.372, 11.069], [-3.302, 2.059, 11.069], [-0.528, 2.745, 11.069], [-8.848, 0.686, 11.069], [-4.424, 0.343, 9.741], [-1.651, 1.029, 9.741], [-9.971, -1.029, 9.741], [-7.198, -0.343, 9.741], [-5.481, 5.833, 9.741], [-2.707, 6.519, 9.741], [-11.027, 4.46, 9.741], [-8.254, 5.147, 9.741], [-4.952, 3.088, 9.741], [-2.179, 3.774, 9.741], [-10.499, 1.716, 9.741], [-7.726, 2.402, 9.741], [-3.302, 2.059, 8.234], [-0.528, 2.745, 8.234], [-8.848, 0.686, 8.234], [-6.075, 1.372, 8.234], [-2.773, -0.686, 8.234], [0.0, 0.0, 8.234], [-8.32, -2.059, 8.234], [-5.547, -1.372, 8.234], [-3.83, 4.804, 8.234], [-1.056, 5.49, 8.234], [-9.377, 3.431, 8.234], [-6.603, 4.117, 8.234], [-2.179, 3.774, 7.006], [-10.499, 1.716, 7.006], [-7.726, 2.402, 7.006], [-4.952, 3.088, 7.006], [-1.651, 1.029, 7.006], [-9.971, -1.029, 7.006], [-7.198, -0.343, 7.006], [-4.424, 0.343, 7.006], [-2.707, 6.519, 7.006], [-11.027, 4.46, 7.006], [-8.254, 5.147, 7.006], [-5.481, 5.833, 7.006]]}}, {"contact_thickness": "7 planes", "contact_strains": [0.0292, -0.0276], "area_A2": 95.7, "weight": 0.5, "values": {"electron_barrier_eV": 0.923, "hole_barrier_eV": 1.143, "work_function_of_slab_underside_eV": 4.166, "vacuum_level_change_on_adding_sheet_eV": 0.518, "rigid_work_of_separation_J_per_m2": 2.866, "spacing_between_outer_planes_A": 2.031}, "largest_force_eV_per_A": 0.03, "structure_from_learned_potential": {"cell_A": [[-1.585, 8.235, 0.0], [-11.093, -2.745, 0.0], [0.0, 0.0, 27.624]], "symbols": ["W", "S", "S", "W", "S", "S", "W", "S", "S", "W", "S", "S", "W", "S", "S", "W", "S", "S", "W", "S", "S", "W", "S", "S", "W", "S", "S", "W", "S", "S", "W", "S", "S", "Cr", "Cr", "Cr", "Cr", "Cr", "Cr", "Cr", "Cr", "Cr", "Cr", "Cr", "Cr", "Cr", "Cr", "Cr", "Cr", "Cr", "Cr", "Cr", "Cr", "Cr", "Cr", "Cr", "Cr", "Cr", "Cr", "Cr", "Cr", "Cr", "Cr", "Cr", "Cr", "Cr", "Cr", "Cr", "Cr", "Cr", "Cr", "Cr", "Cr", "Cr", "Cr", "Cr", "Cr", "Cr", "Cr", "Cr", "Cr", "Cr", "Cr", "Cr", "Cr", "Cr", "Cr", "Cr", "Cr", "Cr", "Cr", "Cr", "Cr", "Cr", "Cr", "Cr", "Cr", "Cr", "Cr", "Cr", "Cr", "Cr", "Cr", "Cr", "Cr", "Cr", "Cr", "Cr", "Cr", "Cr", "Cr", "Cr", "Cr", "Cr", "Cr", "Cr", "Cr"], "positions_A": [[-21.972, 5.594, 18.934], [-21.985, 7.404, 20.52], [-21.887, 7.485, 17.354], [-23.527, 8.358, 18.943], [-23.547, 10.192, 20.446], [-23.483, 10.135, 17.091], [-18.795, 5.573, 19.011], [-18.802, 7.383, 20.608], [-18.763, 7.412, 17.471], [-20.354, 8.305, 19.032], [-20.418, 10.181, 20.542], [-20.283, 10.128, 17.457], [-21.977, 11.086, 18.907], [-22.002, 12.882, 20.491], [-21.962, 12.952, 17.297], [-15.637, 5.604, 19.004], [-15.59, 7.42, 20.582], [-15.668, 7.439, 17.455], [-17.207, 8.333, 19.069], [-17.172, 10.179, 20.624], [-17.184, 10.143, 17.482], [-18.747, 11.079, 19.056], [-18.789, 12.921, 20.584], [-18.804, 12.854, 17.428], [-12.449, 5.591, 18.895], [-12.441, 7.401, 20.476], [-12.486, 7.459, 17.34], [-14.051, 8.353, 18.981], [-13.98, 10.188, 20.541], [-14.042, 10.206, 17.417], [-15.601, 11.093, 19.028], [-15.581, 12.956, 20.519], [-15.677, 12.867, 17.359], [-9.501, 3.345, 15.305], [-6.791, 4.218, 15.284], [-3.97, 4.777, 15.24], [-1.111, 5.409, 15.234], [-8.757, 0.611, 15.366], [-6.064, 1.498, 15.219], [-3.246, 2.042, 15.19], [-0.478, 2.631, 15.243], [-8.279, -2.101, 15.353], [-5.42, -1.265, 15.264], [-2.62, -0.671, 15.344], [0.141, -0.066, 15.664], [-8.28, 5.158, 13.977], [-5.504, 5.845, 13.998], [-2.721, 6.513, 14.014], [-11.061, 4.437, 13.989], [-7.734, 2.418, 14.013], [-4.965, 3.109, 13.995], [-2.19, 3.769, 13.983], [-10.508, 1.689, 14.006], [-7.159, -0.315, 13.978], [-4.407, 0.362, 13.986], [-1.626, 1.018, 14.016], [-9.925, -1.052, 14.029], [-5.547, -1.372, 12.516], [-2.773, -0.686, 12.516], [0.0, 0.0, 12.516], [-8.32, -2.059, 12.516], [-6.603, 4.117, 12.516], [-3.83, 4.804, 12.516], [-1.056, 5.49, 12.516], [-9.377, 3.431, 12.516], [-6.075, 1.372, 12.516], [-3.302, 2.059, 12.516], [-0.528, 2.745, 12.516], [-8.848, 0.686, 12.516], [-4.424, 0.343, 11.107], [-1.651, 1.029, 11.107], [-9.971, -1.029, 11.107], [-7.198, -0.343, 11.107], [-5.481, 5.833, 11.107], [-2.707, 6.519, 11.107], [-11.027, 4.46, 11.107], [-8.254, 5.147, 11.107], [-4.952, 3.088, 11.107], [-2.179, 3.774, 11.107], [-10.499, 1.716, 11.107], [-7.726, 2.402, 11.107], [-3.302, 2.059, 9.705], [-0.528, 2.745, 9.705], [-8.848, 0.686, 9.705], [-6.075, 1.372, 9.705], [-2.773, -0.686, 9.705], [0.0, 0.0, 9.705], [-8.32, -2.059, 9.705], [-5.547, -1.372, 9.705], [-3.83, 4.804, 9.705], [-1.056, 5.49, 9.705], [-9.377, 3.431, 9.705], [-6.603, 4.117, 9.705], [-2.179, 3.774, 8.179], [-10.499, 1.716, 8.179], [-7.726, 2.402, 8.179], [-4.952, 3.088, 8.179], [-1.651, 1.029, 8.179], [-9.971, -1.029, 8.179], [-7.198, -0.343, 8.179], [-4.424, 0.343, 8.179], [-2.707, 6.519, 8.179], [-11.027, 4.46, 8.179], [-8.254, 5.147, 8.179], [-5.481, 5.833, 8.179], [-1.056, 5.49, 7.0], [-9.377, 3.431, 7.0], [-6.603, 4.117, 7.0], [-3.83, 4.804, 7.0], [-0.528, 2.745, 7.0], [-8.848, 0.686, 7.0], [-6.075, 1.372, 7.0], [-3.302, 2.059, 7.0], [-1.585, 8.235, 7.0], [-9.905, 6.176, 7.0], [-7.132, 6.862, 7.0], [-4.358, 7.548, 7.0]]}, "structure_after_dft": {"cell_A": [[-1.585, 8.235, 0.0], [-11.093, -2.745, 0.0], [0.0, 0.0, 27.624]], "symbols": ["W", "S", "S", "W", "S", "S", "W", "S", "S", "W", "S", "S", "W", "S", "S", "W", "S", "S", "W", "S", "S", "W", "S", "S", "W", "S", "S", "W", "S", "S", "W", "S", "S", "Cr", "Cr", "Cr", "Cr", "Cr", "Cr", "Cr", "Cr", "Cr", "Cr", "Cr", "Cr", "Cr", "Cr", "Cr", "Cr", "Cr", "Cr", "Cr", "Cr", "Cr", "Cr", "Cr", "Cr", "Cr", "Cr", "Cr", "Cr", "Cr", "Cr", "Cr", "Cr", "Cr", "Cr", "Cr", "Cr", "Cr", "Cr", "Cr", "Cr", "Cr", "Cr", "Cr", "Cr", "Cr", "Cr", "Cr", "Cr", "Cr", "Cr", "Cr", "Cr", "Cr", "Cr", "Cr", "Cr", "Cr", "Cr", "Cr", "Cr", "Cr", "Cr", "Cr", "Cr", "Cr", "Cr", "Cr", "Cr", "Cr", "Cr", "Cr", "Cr", "Cr", "Cr", "Cr", "Cr", "Cr", "Cr", "Cr", "Cr", "Cr", "Cr", "Cr", "Cr"], "positions_A": [[-22.048, 5.36, 19.053], [-22.068, 7.197, 20.637], [-22.005, 7.293, 17.485], [-23.582, 8.215, 19.092], [-23.697, 10.009, 20.644], [-23.638, 9.908, 16.211], [-18.908, 5.368, 19.069], [-18.865, 7.198, 20.654], [-18.901, 7.223, 17.521], [-20.456, 8.136, 19.13], [-20.472, 9.996, 20.656], [-20.452, 9.935, 17.514], [-22.101, 10.826, 19.095], [-22.071, 12.672, 20.618], [-22.091, 12.601, 17.457], [-15.73, 5.442, 19.014], [-15.674, 7.248, 20.59], [-15.76, 7.3, 17.465], [-17.293, 8.161, 19.089], [-17.246, 10.005, 20.633], [-17.265, 9.985, 17.508], [-18.858, 10.898, 19.095], [-18.865, 12.742, 20.612], [-18.942, 12.683, 17.472], [-12.518, 5.421, 19.008], [-12.563, 7.222, 20.56], [-12.534, 7.28, 17.384], [-14.126, 8.187, 19.004], [-14.084, 10.003, 20.594], [-14.038, 10.113, 17.453], [-15.658, 10.942, 19.058], [-15.693, 12.783, 20.562], [-15.732, 12.748, 17.394], [-9.266, 3.228, 15.292], [-6.895, 4.24, 15.333], [-4.012, 4.668, 15.265], [-1.104, 5.409, 15.256], [-8.922, 0.93, 15.341], [-6.118, 1.477, 15.242], [-3.24, 2.006, 15.205], [-0.399, 2.587, 15.278], [-8.293, -1.951, 15.272], [-5.363, -1.281, 15.263], [-2.522, -0.734, 15.319], [-0.133, 0.069, 15.78], [-8.266, 5.18, 13.934], [-5.488, 5.836, 13.96], [-2.713, 6.492, 13.964], [-11.059, 4.488, 13.906], [-7.69, 2.41, 13.897], [-4.962, 3.095, 13.964], [-2.206, 3.738, 13.962], [-10.524, 1.701, 13.916], [-7.161, -0.304, 13.968], [-4.404, 0.358, 13.97], [-1.629, 1.007, 13.95], [-9.952, -1.02, 13.964], [-5.547, -1.372, 12.506], [-2.773, -0.686, 12.506], [0.0, 0.0, 12.506], [-8.32, -2.059, 12.506], [-6.603, 4.117, 12.506], [-3.83, 4.804, 12.506], [-1.056, 5.49, 12.506], [-9.377, 3.431, 12.506], [-6.075, 1.372, 12.506], [-3.302, 2.059, 12.506], [-0.528, 2.745, 12.506], [-8.848, 0.686, 12.506], [-4.424, 0.343, 11.1], [-1.651, 1.029, 11.1], [-9.971, -1.029, 11.1], [-7.198, -0.343, 11.1], [-5.481, 5.833, 11.1], [-2.707, 6.519, 11.1], [-11.027, 4.46, 11.1], [-8.254, 5.147, 11.1], [-4.952, 3.088, 11.1], [-2.179, 3.774, 11.1], [-10.499, 1.716, 11.1], [-7.726, 2.402, 11.1], [-3.302, 2.059, 9.709], [-0.528, 2.745, 9.709], [-8.848, 0.686, 9.709], [-6.075, 1.372, 9.709], [-2.773, -0.686, 9.709], [0.0, 0.0, 9.709], [-8.32, -2.059, 9.709], [-5.547, -1.372, 9.709], [-3.83, 4.804, 9.709], [-1.056, 5.49, 9.709], [-9.377, 3.431, 9.709], [-6.603, 4.117, 9.709], [-2.179, 3.774, 8.242], [-10.499, 1.716, 8.242], [-7.726, 2.402, 8.242], [-4.952, 3.088, 8.242], [-1.651, 1.029, 8.242], [-9.971, -1.029, 8.242], [-7.198, -0.343, 8.242], [-4.424, 0.343, 8.242], [-2.707, 6.519, 8.242], [-11.027, 4.46, 8.242], [-8.254, 5.147, 8.242], [-5.481, 5.833, 8.242], [-1.056, 5.49, 6.993], [-9.377, 3.431, 6.993], [-6.603, 4.117, 6.993], [-3.83, 4.804, 6.993], [-0.528, 2.745, 6.993], [-8.848, 0.686, 6.993], [-6.075, 1.372, 6.993], [-3.302, 2.059, 6.993], [-1.585, 8.235, 6.993], [-9.905, 6.176, 6.993], [-7.132, 6.862, 6.993], [-4.358, 7.548, 6.993]]}}], "notes_on_the_results": {"notes": ["in the first cell, the contact's top atoms have rearranged, by up to 0.46 Å over the learned potential's relaxation and DFT's, while the slab's underside was held flat, so the barriers and the step in the vacuum level include any change that this makes in the contact", "in the first cell, the atoms of the sheet's lowest plane lie from 1.20 to 2.16 Å over the contact's top plane, and the barriers are means over places that differ by up to 0.30 eV", "in the second cell, the contact's top atoms have rearranged, by up to 0.48 Å over the learned potential's relaxation and DFT's, while the slab's underside was held flat, so the barriers and the step in the vacuum level include any change that this makes in the contact", "in the second cell, the atoms of the sheet's lowest plane lie from 0.89 to 2.20 Å over the contact's top plane, and the barriers are means over places that differ by up to 0.31 eV", "a bond in the sheet has changed by over 10%, so the barriers only say where the free sheet's edges would lie"]}, "run_times": ["starting structure from the learned potential PET-MAD, 2 runs (105 to 117 atoms): 93 to 110 s each on 16 vCPUs (AMD EPYC).", "r²SCAN+rVV10 relaxation in our DFT code, 3 runs (105 to 117 atoms): 575 to 3,943 s each on 60 vCPUs (AMD EPYC, Intel Xeon).", "r²SCAN+rVV10 single point in our DFT code, 2 runs (105 to 117 atoms): 178 to 227 s each on 60 vCPUs (AMD EPYC).", "r²SCAN+rVV10 single points on the whole and its two parts in our DFT code, 2 runs (105 to 117 atoms): 267 to 309 s each on 60 vCPUs (AMD EPYC)."]}